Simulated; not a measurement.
{"formula": "Cu2MgSnTe4", "space_group": "I-42m", "property": "point defect", "of": {"defect": "Sn on Mg's site"}, "method": {"name": "r²SCAN+rVV10 supercell at one k-point, searched from several starting structures in PBEsol, corrected for its size, and set against HSE06's band edges", "program": "VASP 6.6.1, with our DFT code for the band edges and the permittivity, and pydefect 0.10.1 for the correction", "known_error": "This sort of defect wasn't checked systematically, but donors' levels deeper than 0.1 eV were 0.4 eV from measured ones on average, and anion vacancies' 0.6 eV; formation energies were 0.5 eV off for Schottky and Frenkel pairs, nearly all in halides, and a like calculation of neutral oxygen vacancies was 0.8 eV off."}, "notes": ["Charges from +2 to 0 were calculated, in a supercell of 48 atoms whose images lie 11.6 Å apart. There, at one mean-value k-point, away from Γ, VASP relaxed eleven defect structures with PBEsol, and then, with r²SCAN+rVV10, the best at each charge that the defect held. A relaxation stops, often at its first step in the second functional, once it is predicted to gain under 4 meV more in the first or 8 meV in the second, and that gain is counted. One that runs out of steps may have up to 50 meV left. The size correction (after Kumagai and Oba) uses a static permittivity of 11.1 to 12.1 by axis, from our DFT code's perturbation theory with r²SCAN. That functional gives this crystal a direct gap of only 0.41 eV, so the permittivity is a rough one, from a coarse k-mesh that avoids the points of high symmetry.", "The remaining notes are on the crystal's structure and ground state.", "The ground state's two gaps alone don't show whether spin–orbit coupling has inverted the bands.", "r²SCAN+rVV10 puts Cu's and Ag's filled d levels too high, so such a compound's gap is typically 0.6 to 1.1 eV too narrow, and can close.", "With spin–orbit coupling a gap in r²SCAN+rVV10 is usually too narrow, unless the bands are inverted, so it needn't be nearer the real one than the gap without."], "caution": "Some of these results are doubtful; see the notes after them.", "structure": {"cell": {"a": 6.197, "c": 12.299}, "sites": [["Cu", "4d", 0, 0.5, 0.25], ["Mg", "2a", 0, 0, 0], ["Sn", "2b", 0, 0, 0.5], ["Te", "8i", 0.2497, 0.2497, 0.1405]], "relaxed_in": "r²SCAN+rVV10", "starting_structure": "a calculated one from the Open Quantum Materials Database"}, "values": {"host_band_gap_eV": 0.93, "stable_charges": [2, 1, 0], "further_charges_may_be_stable": true, "transition_levels": [{"charges": "+2/+1", "above_valence_band_eV": 0.28, "below_conduction_band_eV": 0.65}, {"charges": "+1/0", "above_valence_band_eV": 0.56, "below_conduction_band_eV": 0.38}], "formation_energy_with_fermi_level_at_valence_band_top_eV": {"+2": 0.11, "+1": 0.4, "0": 0.95}, "formation_energy_with_fermi_level_in_mid_gap_eV": 0.86, "growth_for_these_energies": {"favours_the_defect": "most", "chemical_potentials_from_elements_at_0_K_eV": {"Sn": -0.35, "Mg": -1.84}, "in_equilibrium_with": ["the phases into which the crystal would decompose, in its place", "solid MgTe from the Materials Project", "solid SnTe from the Materials Project"]}, "unpaired_electrons": {"+2": 0, "+1": 1, "0": 0}, "capture_of_a_carrier": {"charge_before": 0, "captures": "hole", "zero_phonon_line_eV": 0.56, "relaxation_energy_eV": 0.2, "mean_phonon_energy_meV": 13, "huang_rhys_factor": 16.4, "classical_barrier_to_nonradiative_capture_eV": 0.15, "emission_peak_if_radiative_eV": 0.35, "emission_width_at_300_K_eV": 0.24}}, "ground_state": {"method": "r²SCAN+rVV10", "program": "our DFT code", "energy_above_hull_meV_per_atom": 28, "magnetic_order": "none"}, "notes_on_the_results": {"notes": ["Aligned by the mean electrostatic potential, HSE06's valence-band top lies 0.43 eV below r²SCAN+rVV10's, and its conduction-band bottom 0.10 eV above r²SCAN+rVV10's, whose gap is 0.40 eV with the supercell's settings. These values leave out spin–orbit coupling, which narrows the ground state's gap by 0.16 eV. Unless it is said below, a deep level stays put while those edges move, so its depth changes by that edge's shift.", "At a charge of +2, it has 4 Te at 2.84 Å, where Mg had 4 Te at 2.79 Å. At a charge of +1, with one unpaired electron and 71% of the atoms' spin on one Sn and four Te, it has 4 Te at 2.93 Å, where Mg had 4 Te at 2.79 Å. At a charge of 0, it has 4 Te at 3.02 to 3.06 Å, where Mg had 4 Te at 2.79 Å, and lies 0.3 Å off the site.", "These energies put the crystal 28 meV per atom above its competing phases of other formulas, which is within the functional's error, so it is taken as level with them, which narrows the chemical potentials' range or fixes them.", "At a charge of 0 the defect can capture a hole from the valence-band top, which frees 0.56 eV. The atoms then move, by 5.7 amu^½ Å in mass-weighted distance, and give 0.20 eV to phonons, so the emission peaks at 0.35 eV. Of that relaxation, 0.03 eV is the correction for the cell's size, mostly for the ions' polarisation beyond it. The motion and its forces are only those within the cell. By the forces that set off that motion, the phonons' mean energy is 13 meV, and so the Huang–Rhys factor is 16. That makes the band 0.12 eV wide at half its height in the cold, and 0.24 eV at 300 K. The two states' parabolas cross 0.15 eV up, which is the classical barrier to capture without light. Any error in HSE06's gap passes into these energies. Stiff modes rule the phonons' mean energy, so the Huang–Rhys factor is a lower bound. In our tests in GaN, this method's emission peaks were 0.15 to 0.9 eV too low.", "No run was made at a negative charge, since the search stops where PBEsol shows no level of the defect's own for more electrons, so such a state isn't ruled out. That near the valence-band top, and at so high a charge, (+2/+1) may not lie in the gap at all, given the error of the correction for the cell's size. Not every starting structure settled in the search for a distortion that traps an electron at a charge of +2, so a lower state at a charge of +1 may have been missed.", "The level (+2/+1) lies inside r²SCAN's own valence band, and would leave the gap if it moved with that edge to HSE06's. Only the nearest neighbours are listed, so longer bonds may be left out."]}, "run_times": {"this_property": ["Our DFT code, r²SCAN single point, 2 runs (8 atoms): 11 s (144 k-points) and 16 s (36 k-points) on 4 vCPUs (AMD EPYC).", "Our DFT code, r²SCAN single point with band energies, 3 runs (8 atoms): from 10 s (75 k-points, bands at 4 k-points) to 23 s (5×5×5 k-mesh, bands at 61 k-points) on 4 vCPUs (AMD EPYC), summing to 47 s.", "Our DFT code, HSE06 single point with band energies (8 atoms, 75 k-points, bands at 2 k-points): 76 s on 16 vCPUs (AMD EPYC).", "Our DFT code, HSE06 single point (8 atoms, 75 k-points): 31 s on 16 vCPUs (AMD EPYC).", "Our DFT code, r²SCAN DFPT permittivity and Born charges with their ground state (8 atoms, 32 k-points): 6.8 min on 4 vCPUs (AMD EPYC).", "Our DFT code, r²SCAN DFPT Γ-point phonons with their ground state (8 atoms, 32 k-points): 30 min on 4 vCPUs (AMD EPYC).", "pydefect, finite-size charge corrections, 10 runs: 2 to 3 s each on 4 vCPUs, summing to 27 s.", "Its runs, timed or not, include those on the perfect crystal, and any on an element, but not those behind its hull of competing phases."]}}